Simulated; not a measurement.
{"formula": "TaO2F", "space_group": "Imma", "property": "elastic stiffness", "method": {"name": "r²SCAN, from the stresses under strains of about 1% with the atoms relaxed, at 0 K", "program": "dft", "known_error": "In our tests of r²SCAN on semiconductors and insulators without moments, the bulk modulus was typically 6% from the measured one (167 crystals), and the shear modulus 4%, mostly too high (57)."}, "notes": ["The constants are the independent ones, in Voigt's notation, with x along a and y in the plane of a and b.", "The first three moduli are a polycrystal's, as Hill's means of Reuss's and Voigt's bounds, and they give the sound speeds and the Debye temperature. The hydrostatic bulk modulus is a single crystal's, in the limit of zero pressure. The minimum conductivity is Cahill's estimate of what vibrations alone would carry in the same solid fully disordered, at high temperature, and isn't the crystal's.", "An elastically stable crystal can still have unstable vibrations.", "The values leave out spin–orbit coupling.", "The remaining notes are on the crystal's structure and ground state.", "In a wide-gap oxide of Ti, V, Nb, Ta, Mo or W, the gap in r²SCAN is typically 0 to 15% below the measured edge of absorption, by our tests.", "With spin–orbit coupling a gap in r²SCAN is usually too narrow, so it needn't be nearer the real one than the gap without."], "caution": "Some of these results are doubtful; see the notes after them.", "structure": {"cell": {"a": 5.615, "b": 7.666, "c": 5.637}, "sites": [["Ta", "4e", 0, 0.25, 0.0288], ["O", "4a", 0, 0, 0], ["O", "4c", 0.25, 0.25, 0.25], ["F", "4d", 0.25, 0.25, 0.75]], "relaxed_in": "r²SCAN", "starting_structure": "a calculated one from the Open Quantum Materials Database"}, "values": {"bulk_modulus_GPa": 187, "shear_modulus_GPa": 88.3, "young_modulus_GPa": 229, "poisson_ratio": 0.3, "elastically_stable": true, "elastic_constants_GPa": {"C11": 270, "C12": 57.8, "C13": 185, "C22": 596, "C23": 55.3, "C33": 255, "C44": 52.0, "C55": 170, "C66": 51.7}, "density_g_per_cm3": 6.35, "hydrostatic_bulk_modulus_GPa": 184, "bulk_modulus_bounds_GPa": [184, 191], "shear_modulus_bounds_GPa": [67.0, 110], "universal_anisotropy_index": 3.2, "bulk_over_shear_modulus": 2.12, "young_moduli_along_x_y_z_GPa": [136, 581, 128], "linear_compressibilities_along_x_y_z_per_TPa": [1.85, 1.29, 2.29], "longitudinal_sound_speed_km_per_s": 6.93, "transverse_sound_speed_km_per_s": 3.73, "mean_sound_speed_km_per_s": 4.16, "debye_temperature_K": 501, "minimum_lattice_thermal_conductivity_W_per_m_K": 1.3}, "measured": ["Measured on TaO2F (Pm-3m): bulk modulus 36 GPa."], "ground_state": {"method": "r²SCAN", "program": "dft", "energy_above_hull_meV_per_atom": 38, "magnetic_order": "none"}, "notes_on_the_results": {"notes": ["The crystal is so anisotropic that its polycrystal's shear modulus, and what follows from that, is only a rough guide.", "The remaining notes are on the crystal's structure and ground state.", "The crystal lies 38 meV per atom above another structure of this formula, one from our own calculations in space group P3_121."]}, "run_times": {"this_property": ["r²SCAN relaxation in a fixed cell for the elastic constants, 6 runs (8 atoms, 144 k-points, 3 steps): 12 to 14 s each on 4 vCPUs (AMD EPYC), summing to 78 s."]}}